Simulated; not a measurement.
{"formula": "TlIO2Cl2", "space_group": "Cmcm", "property": "refractive index and optical absorption", "method": {"name": "r²SCAN+rVV10 by independent particles, moved to HSE06's gap, without excitons, local fields, phonons or spin–orbit coupling", "program": "dft", "known_error": "In our tests on 54 crystals with direct gaps over 1.2 eV, it missed the refractive index measured below the gap by 3% on average, while Abbe numbers were about a quarter too high, and absorption near the edge was often only half the measured."}, "notes": ["Local fields would lower the index and the absorption most for light polarised perpendicular to its chains. If p, d or f levels of Tl and I form a band edge, spin–orbit coupling mixes them, which can shrink the spread between polarisations.", "The onsets share the error of HSE06's gap. In our tests on 150 semiconductors to which it gave 1 to 4 eV, HSE06 missed the measured gap by 0.3 eV on average, and was up to about 1 eV too narrow in ionic ones.", "In our tests on five halides of Tl or Pb, HSE06's gap with the coupling was 0.4 to 1.0 eV narrower than the measured one.", "Coordinates of k are in the reciprocal axes of the conventional cell.", "The remaining notes are on the crystal's structure and ground state.", "The gap of a halide in r²SCAN+rVV10 is typically 25 to 35% too narrow, by our tests."], "caution": "Some of these results are doubtful; see the notes after them.", "values": {"refractive_index_at_long_wavelengths": 2.21, "electronic_permittivity": 4.87, "refractive_index_at_589_nm": 2.42, "refractive_index_at_589_nm_by_polarisation": {"along a": 2.95, "along b": 1.93, "along c": 2.26}, "birefringence_at_long_wavelengths": 0.735, "birefringence_at_589_nm": 1.017, "abbe_number": null, "onset_of_direct_absorption_at_1_per_μm_eV": 2.64, "onset_above_band_gap_eV": 0.65, "onset_of_direct_absorption_at_10_per_μm_eV": 2.92, "direct_absorption_at_589_nm_per_μm": 0, "efficiency_of_an_ideal_solar_cell_0.5_μm_thick_by_direct_absorption_percent": 7.0}, "structure": {"cell": {"a": 10.042, "b": 8.009, "c": 7.537}, "sites": [["Tl", "4a", 0, 0, 0], ["I", "4c", 0, 0.4725, 0.25], ["Cl", "8g", 0.2468, 0.0018, 0.25], ["O", "8f", 0, 0.33, 0.0661]], "relaxed_in": "r²SCAN+rVV10", "starting_structure": "a calculated one from the Open Quantum Materials Database"}, "ground_state": {"method": "r²SCAN+rVV10", "program": "dft", "energy_above_hull_meV_per_atom": 117, "magnetic_order": "none"}, "notes_on_the_results": {"notes": ["Every transition is moved up by 0.55 eV, which makes the least direct gap 2.62 eV, as in HSE06. The band gap in HSE06 is 1.99 eV, and without phonons nothing is absorbed between the two.", "The transition across r²SCAN+rVV10's least direct gap, at the zone-boundary point k = (0.5, 0.5, 0), is allowed: its Kane energy 2|p|²/m is 1.25 eV, as a mean over polarisations (0.00 along a, 0.00 along b and 3.7 along c).", "Some polarisation reaches 1 per μm at 2.62 eV, and at 3.11 eV all of them do, a spread of 0.49 eV. By axis, it is first reached at 2.87 eV along a, 3.11 eV along b and 2.62 eV along c.", "Up to 10 eV, the mean ε₂, smoothed by 0.1 eV, has peaks of 5.3 at 3.5 eV, 5.1 at 5.9 eV and 4.0 at 7.5 eV.", "The mean index rises by 0.2711 from 656 to 486 nm, for an Abbe number of 5.2, which doesn't count, since the crystal absorbs at or near those wavelengths.", "Sunlight (AM1.5G) offers 14.7 mA/cm² above the band gap of 1.99 eV, of which a film 500 nm thick on a mirror, with no reflection at its front, absorbs 4.6 by direct transitions. With only the radiative loss of a perfect absorber with that gap, a film's efficiency would be 7.0%. With so indirect a gap a real film also absorbs with a phonon's help, as silicon does, and could be far more efficient.", "Spin–orbit coupling, which is left out, narrows the least direct gap by 0.11 eV, and may move the onsets by as much."]}, "run_times": {"this_property": ["HSE06 single point with band energies (12 atoms, 45 k-points, bands at 4 k-points): 8 s on 16 vCPUs (AMD EPYC).", "r²SCAN+rVV10 single point with independent-particle optics (12 atoms, 60 k-points, 30-point k-mesh for the optics, 112 bands, k·p interpolation between the k-points): 44 s on 4 vCPUs (AMD EPYC).", "r²SCAN+rVV10 single point with independent-particle optics (12 atoms, 60 k-points, 1 k-point for the optics, 22 empty bands): 17 s on 4 vCPUs (AMD EPYC).", "Together these used 6.2 vCPU-minutes."]}}